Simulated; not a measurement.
{"formula": "Mg2Al3CrS8", "space_group": "R-3m", "property": "electronic permittivity and Born charges", "method": {"name": "HSE06 perturbation theory, with the ions held, on the structure from r²SCAN, in its magnetic order", "program": "dft", "known_error": "In our tests of HSE06 on 15 magnetic insulators, beside four in which it gave no value or didn't finish, the electronic permittivity was typically 6% from the measured one, and no crystal's mean error was much over 10%, except in two compounds of Eu, whose values were 20 and 51% too high."}, "notes": ["The indices and the reflectance, at normal incidence, hold well below the gap and above the vibrations, and the polarisability is by Clausius and Mossotti's relation. A single permittivity is a mean over directions, and the single index and the reflectance follow from the mean electronic permittivity. The principal indices are listed lowest first, and the birefringence is their spread.", "Tensors have x along a and y in the plane of a and b, and a Born tensor is that of the atom at its site's listed position, with a row for each direction of the field. An element's sites are numbered in the structure's order.", "The structure's stability wasn't tested in HSE06.", "The remaining notes are on the crystal's structure and ground state.", "r²SCAN can choose the wrong magnetic order, or give one to a crystal that really has none."], "caution": "The crystal's structure or ground state is in some doubt; see the notes after the results.", "values": {"electronic_permittivity": 5.41, "refractive_index": 2.33, "principal_refractive_indices": [2.293, 2.293, 2.388], "birefringence": 0.095, "reflectance_below_the_gap": 0.159, "electronic_polarisability_Å3_per_formula_unit": 37.5, "electronic_permittivity_tensor": [[5.26, 0, 0], [0, 5.26, 0], [0, 0, 5.7]], "born_charges_e": [{"site": "Mg", "mean": 2.25, "tensor": [[2.36, 0, 0], [0, 2.36, 0], [0, 0, 2.03]]}, {"site": "Al", "mean": 3.0, "tensor": [[2.08, 0, 0], [0, 3.98, -0.63], [0, -0.72, 2.94]]}, {"site": "Cr", "mean": 2.04, "tensor": [[1.46, 0, 0], [0, 1.46, 0], [0, 0, 3.2]]}, {"site": "S1", "mean": -2.06, "tensor": [[-1.95, 0, 0], [0, -1.95, 0], [0, 0, -2.3]]}, {"site": "S2", "mean": -1.9, "tensor": [[-1.97, 0.14, 0], [0.14, -1.82, 0], [-0.22, 0.13, -1.91]]}]}, "structure": {"cell": {"a": 7.184, "c": 17.699}, "sites": [["Mg", "6c", 0, 0, 0.3742], ["Al", "9d", 0.5, 0, 0.5], ["Cr", "3a", 0, 0, 0], ["S", "6c", 0, 0, 0.238], ["S", "18h", 0.1507, 0.8493, 0.0876]], "relaxed_in": "r²SCAN", "starting_structure": "a calculated one from the Materials Project"}, "ground_state": {"method": "r²SCAN", "program": "dft", "energy_above_hull_meV_per_atom": 12, "magnetic_order": "antiferromagnetic"}, "notes_on_the_results": {"notes": ["The remaining notes are on the crystal's structure and ground state.", "Without a U, the gap in r²SCAN of a compound with moments on an open d shell can be several times too narrow."]}, "run_times": {"this_property": ["HSE06 single point (28 atoms, 16 k-points, spin-polarised): 18 s on 16 vCPUs (AMD EPYC).", "HSE06 DFPT permittivity and Born charges with their ground state (28 atoms, 16 k-points, further k-points of its own for the field's response, spin-polarised): 10 min on 32 vCPUs (Intel Xeon).", "Together these used 5.5 vCPU-hours."]}}